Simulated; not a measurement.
{"formula": "Y6In2N", "space_group": "Fm-3m", "property": "surface energy and work function", "of": {"face": "(1 1 1)", "termination": "Y3In, with N at 1.38 Å beneath it as cut"}, "method": {"name": "r²SCAN on a slab", "program": "dft", "known_error": "In our r²SCAN tests on four faces of Fe and Ni, work functions were 0.25 to 1.0 eV too low, and Fe's mean surface energy matched measurement; other magnets' are untested."}, "notes": ["The slab was started in the crystal's magnetic order, and no other was tried at the face.", "The surface stress is rough: in our test on one face of a metal, it went from 0.8 to 1.9 N/m with the mesh and the thickness.", "The cut breaks 14.7 Y–In (3.44 Å) and 14.7 Y–Y (3.52 Å) bonds per nm², for the two new faces together.", "The slab is bare and stoichiometric. A learned potential (PET-OMat) chose its cut and starting positions, from which r²SCAN relaxed it. A reconstruction may have been missed, and no other thickness was tried."], "caution": "The crystal's structure or ground state is in some doubt; see the notes after the results.", "values": {"surface_energy_J_per_m2": 0.98, "work_function_eV": 3.58, "tensile_surface_stress_averaged_over_directions_N_per_m": 0.8, "outer_atoms_move_out_from_slab_middle_A": {"Y": 0.04, "In": -0.11}}, "structure": {"cell": {"a": 9.72}, "sites": [["Y", "24e", 0.244, 0, 0], ["In", "8c", 0.25, 0.25, 0.25], ["N", "4a", 0, 0, 0]], "relaxed_in": "r²SCAN", "starting_structure": "a calculated one from the Alexandria database", "slab": {"atoms": 18, "thickness_A": 11.2, "surface_cell": {"a": 6.87, "b": 6.87, "gamma": 120.0}}}, "ground_state": {"method": "r²SCAN", "program": "dft", "energy_above_hull_meV_per_atom": 61, "magnetic_order": "ferromagnetic", "kind_of_order_is_decided_in_this_method": false}, "notes_on_the_results": {"notes": ["The remaining notes are on the crystal's structure and ground state.", "The magnetic order is undecided, since a rougher run with opposed spins, which are slight within the atomic spheres, ended near or below parallel spins and wasn't followed up. DFT often gives a metal weak moments that the real one lacks, so this one's may not be real."]}, "run_times": {"this_property": ["The learned potential PET-OMat, first guess at the structure, which DFT may not use (9 atoms): 11 s on 4 vCPUs (AMD EPYC).", "The learned potential PET-OMat, screening and relaxations of candidate slabs, 3 runs (at most 96 atoms): from 24 s (1 face) to 70 s (7 faces) on 16 vCPUs, summing to 2.2 min.", "r²SCAN relaxation in a fixed cell, 3 runs (spin-polarised, cell with vacuum): from 42 s (18 atoms, 36 k-points, 5 steps) to 3.2 min (27 atoms, 24 k-points, 6 steps) on 16 vCPUs (AMD EPYC), summing to 6.0 min.", "r²SCAN single point, 3 runs (spin-polarised, cell with vacuum): from 28 s (18 atoms, 64 k-points) to 2.8 min (27 atoms, 48 k-points) on 16 vCPUs (AMD EPYC), summing to 5.5 min.", "r²SCAN single point, 3 runs (9 atoms, spin-polarised): from 1.9 min (768 k-points) to 6.0 min (896 k-points) on 4 vCPUs, summing to 12 min.", "r²SCAN single point, 4 runs (spin-polarised): from 73 s (9 atoms, 896 k-points) to 2.2 min (27 atoms, 64 k-points, cell with vacuum) on 16 vCPUs (AMD EPYC), summing to 6.9 min.", "r²SCAN relaxation in a fixed cell (27 atoms, 36 k-points, spin-polarised, cell with vacuum, 5 steps): 2.3 min on 16 vCPUs (AMD EPYC).", "Together these used 7.0 vCPU-hours.", "These runs were for 4 cuts of its faces together."]}}